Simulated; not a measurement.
{"formula": "CaIn2Sb", "space_group": "I-4m2", "property": "orbital make-up of the electronic states", "method": {"name": "r²SCAN+rVV10, with Löwdin's projections of the states", "program": "our DFT code", "known_error": "In our tests on 61 crystals, our DFT code and VASP agreed within 0.05 eV on a centre and 1 point on a share nine times in ten, but another choice of orbitals often changes a share by 10 to 60% of itself, and typically moves a centre by 0.1 eV, or by 0.3 for an early metal's d and 0.7 for a metal's p."}, "notes": ["Our DFT code projects the states on free atoms' orbitals, made orthogonal by Löwdin's method, and our own script averages over energy, so counts and shares are approximate.", "A shell's centre is the mean energy of the middle 80% of its filled states, over all its element's atoms, and its marks are the means around their 10% and 90% points. Its count includes its share of the bonds, so a formally empty shell has one too.", "Energies are from the Fermi level, and states are counted down to −17 eV. A shell may have gaps between its marks, so its centre is a mean and needn't be a level. Weight in a distant band can pull a mark far out, and the centre too.", "Densities of states are of both spins, and are converged to about 5%, except beside narrow peaks and in dips. Those at the Fermi level are averaged over about 0.1 eV, so beside a steep edge they take in its tail.", "The rest of the states lies in shells that aren't named, such as most elements' outer s, or in no orbital, as between the atoms. Most metals' empty p shells aren't projected on, so their neighbours' counts and shares take in part of that weight.", "The empty d shell of Ca is projected on for the shares, and not for the counts.", "The d shell of Ca is wide enough to take in part of the neighbours' states, so its weight at the Fermi level can be too high.", "These states are calculated without spin–orbit coupling, which would split In 5p and Sb 5p."], "values": {"filled_shells": {"In 5s": {"electrons_per_atom": 1.5, "centre_eV": -4.69, "lower_mark_eV": -7.5, "upper_mark_eV": -1.0}, "In 5p": {"electrons_per_atom": 2.0, "centre_eV": -3.04, "lower_mark_eV": null, "upper_mark_eV": -0.5}, "Sb 5s": {"electrons_per_atom": 1.7, "centre_eV": -8.93, "lower_mark_eV": -10.3, "upper_mark_eV": -3.7}, "Sb 5p": {"electrons_per_atom": 3.6, "centre_eV": -2.6, "lower_mark_eV": -6.0, "upper_mark_eV": -0.5}}, "states_at_the_fermi_level_per_eV_per_atom": 0.37, "mean_states_per_eV_per_atom_in_ranges_from_the_fermi_level": {"−1.5 to 0 eV": 0.5, "−0.3 to 0 eV": 0.51, "0 to 0.3 eV": 0.31, "0 to 1.5 eV": 0.38}, "shares_at_the_fermi_level_percent": {"Sb 5p": 31, "In 5p": 29, "Ca 3d": 22, "In 5s": 13, "Sb 5s": 2, "the rest": 4}, "states_at_the_fermi_level_per_eV_per_atom_of_its_element": {"Ca 3d": 0.32, "In 5s": 0.098, "In 5p": 0.21, "Sb 5s": 0.025, "Sb 5p": 0.46}}, "structure": {"cell": {"a": 4.656, "c": 9.723}, "sites": [["Ca", "2a", 0, 0, 0], ["In", "2b", 0, 0, 0.5], ["In", "2c", 0, 0.5, 0.25], ["Sb", "2d", 0, 0.5, 0.75]], "relaxed_in": "r²SCAN+rVV10", "starting_structure": "a calculated one from the Alexandria database"}, "ground_state": {"method": "r²SCAN+rVV10", "program": "our DFT code", "energy_above_hull_meV_per_atom": 139, "magnetic_order": "none"}, "notes_on_the_results": {"notes": ["Part of In 5p lies far down, among the s bands, which pull its lower mark down to −8.5 eV, so that isn't given as a value.", "Within 1.5 eV of the Fermi level the density of states, per eV and atom and averaged over about 0.1 eV, is highest (0.60) at −0.35 eV. Within 1.5 eV of the Fermi level it is lowest (0.28) at +0.25 eV."]}, "run_times": {"this_property": ["Our DFT code, r²SCAN+rVV10 single point with density of states, 2 runs (4 atoms, 9×9×9 k-mesh, 16×16×16 k-mesh for the density of states): 23 to 28 s each on 16 vCPUs (Intel Xeon).", "Of these, the runs added for the analysis of the shells (methods run: r²SCAN+rVV10) used 6.1 vCPU-minutes.", "Of these, the runs added for the analysis of the Fermi level (methods run: r²SCAN+rVV10) used 7.5 vCPU-minutes.", "A calculation may also rest on runs that weren't added for it."]}}